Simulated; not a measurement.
{"formula": "Ra2CeAg5S6", "space_group": "C2/m", "property": "electric field gradients and quadrupole couplings", "method": {"name": "r²SCAN", "program": "dft", "known_error": "In our tests on 74 crystals, none a known magnet or with a U, 83 quadrupole couplings lay typically 10% from the measured ones, but small ones can be far off, and in four salts with nearly degenerate d orbitals Fe's Mössbauer splittings were mostly 1.6 to 3 times too large."}, "notes": ["The gradients are for atoms at rest. Vzz is the tensor's principal value of largest size. A coupling is the size of eQVzz/h, for the isotope's tabulated quadrupole moment Q (Stone, IAEA, INDC(NDS)-0833, 2021). A site's number counts its element's sites in the structure's order.", "Spin–orbit coupling is left out, which can move the gradients at and beside Ce. In our tests it moved some heavy elements' by next to nothing, and Bi's in Bi₂Se₃ by over half.", "We haven't compared a gradient at Ra with measurement, so the known error doesn't cover it.", "The gradients are those of the magnetic state, whose order, uneven filling of the orbitals or slight distortion can give a site a gradient or an asymmetry that the structure's symmetry forbids. Where it makes a site's atoms differ, the largest is given. An NQR line leaves out the hyperfine field of that order, which would split it.", "The remaining notes are on the crystal's structure and ground state.", "Nearly all the compounds of Ra from which the hull is built are copies of like elements' compounds, so a missing competing phase is likelier than usual.", "r²SCAN leaves the 4f electron of trivalent Ce at the Fermi level, which can make an insulator a metal. A partly filled 4f shell has several states in r²SCAN, and a calculation can end in one that is up to 0.1 eV per atom above the lowest.", "r²SCAN can choose the wrong magnetic order, or give one to a crystal that really has none."], "caution": "Some of these results are doubtful; see the notes after them.", "structure": {"cell": {"a": 14.181, "b": 4.32, "c": 11.234, "beta": 93.86}, "sites": [["Ag", "2a", 0, 0, 0], ["Ag", "4i", 0.0227, 0, 0.2532], ["Ag", "4i", 0.3621, 0, 0.0375], ["Ra", "4i", 0.2496, 0, 0.7125], ["Ce", "2d", 0, 0.5, 0.5], ["S", "4i", 0.1285, 0, 0.4496], ["S", "4i", 0.1582, 0, 0.0917], ["S", "4i", 0.4208, 0, 0.2582]], "relaxed_in": "r²SCAN", "starting_structure": "a guess, made by putting other elements into another crystal's structure, with its cell estimated from like compounds, by learned potentials and a fit to DFT's volumes"}, "values": {"sites": {"Ag1": {"Vzz_1e21_V_per_m2": -15.2, "asymmetry": 0.19}, "Ag2": {"Vzz_1e21_V_per_m2": 1.3, "asymmetry": 0.78}, "Ag3": {"Vzz_1e21_V_per_m2": 11.2, "asymmetry": 0.08}, "Ra": {"Vzz_1e21_V_per_m2": 4.96, "asymmetry": 0.44}, "Ce": {"Vzz_1e21_V_per_m2": null}, "S1": {"Vzz_1e21_V_per_m2": 3.93, "asymmetry": 0.24, "Vzz_axis": "towards a neighbouring Ag", "isotope": "33S", "quadrupole_coupling_size_MHz": 6.6, "highest_NQR_line_MHz": 3.33}, "S2": {"Vzz_1e21_V_per_m2": 4.17, "asymmetry": 0.09, "Vzz_axis": "at 13° to its shortest bond (to Ag)", "isotope": "33S", "quadrupole_coupling_size_MHz": 7.0, "highest_NQR_line_MHz": 3.5}, "S3": {"Vzz_1e21_V_per_m2": -1.85, "asymmetry": 0.71, "Vzz_axis": "at 81° to its shortest bond (to Ag)", "isotope": "33S", "quadrupole_coupling_size_MHz": 3.1, "highest_NQR_line_MHz": 1.68}}}, "ground_state": {"method": "r²SCAN", "program": "dft", "energy_above_hull_meV_per_atom": 0, "magnetic_order": "antiferromagnetic", "kind_of_order_is_decided_in_this_method": false}, "notes_on_the_results": {"notes": ["In 10²¹ V/m², Vzz comes out as +3.32 (asymmetry 0.94) at Ce. That isn't given as a value, since the f shell may be partly filled, and this calculation can't be relied on for which of its orbitals are filled.", "By Löwdin's projections, S1's p orbital along the axis of Vzz holds 1.59 electrons, and the two across it 1.61 each on average; S2's p orbital along the axis of Vzz holds 1.58 electrons, and the two across it 1.67 each on average; S3's p orbital along the axis of Vzz holds 1.66 electrons, and the two across it 1.61 each on average. These counts move charge from anions to cations, so they compare only between sites with like neighbours, and to about 0.03 electron. In our tests an imbalance of under 0.2 electron followed the gradient poorly.", "Where the asymmetry is near 1, Vzz's sign and axis say little.", "The remaining notes are on the crystal's structure and ground state.", "The magnetic order is undecided, since the lowest states are too close to rank with confidence.", "Beside the open 4f shell of trivalent Ce, the gap in r²SCAN usually opens at the 4f levels, and one of this size was typically a third of HSE06's in our tests."]}, "run_times": {"this_property": ["r²SCAN single point with electric field gradients (28 atoms, 72 k-points, spin-polarised): 3.5 min on 16 vCPUs (AMD EPYC).", "r²SCAN single point (28 atoms, 72 k-points, spin-polarised): 87 s on 16 vCPUs (AMD EPYC).", "Together these used 79 vCPU-minutes."]}}